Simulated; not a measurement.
{"fragment": "CpH", "formula": "C5H6", "abbreviations": {"CpH": "cyclopentadiene, C5H6"}, "face": "Al₃Ti(110)", "about": "Part of a network of reactions for the thermal atomic layer deposition of Al3Ti on itself. The slab was cut from the crystal at rev-vdW-DF2's lattice (a = 3.833, c = 8.610 Å), and is 8.1 Å thick, with its lowest 57% of atoms held and Al outermost. In rev-vdW-DF2 it had the lowest surface energy of 23 endings of 9 low-index faces that aren't polar, each in its smallest cell, at chemical potentials midway between those of the film's equilibria with its two neighbouring solids. In rev-vdW-DF2's tests of this slab with Cl, CO and an adatom, a finer k-mesh than the energies' moved an energy of adsorption by up to 0.03 eV (1.9%), a wider cell (where the site was the same) by 0.007 eV (0.5%), and more held layers by 0.07 eV (4.5%), where the percentages are of those energies' mean size.", "method": "Plane-wave PAW DFT. rev-vdW-DF2 made the structures and vibrations, from starts that learned potentials proposed, and r²SCAN+rVV10, optB88-vdW and RPBE are single points on those structures. optB88-vdW is close kin to rev-vdW-DF2, so their agreement shows little, and RPBE has no dispersion, so it binds large fragments too weakly. A star marks what is adsorbed. Each fragment is alone in its cell on a clean face, where a film that grows is crowded and rough. Energies are electronic, with no zero-point energy unless they say so. The slab is Al66Ti18, with its lowest 48 atoms held, in a cell of 1.40 nm² by 25 Å, with a dipole correction. Its k-mesh is 2×2 shifted for structures and 3×3 shifted for energies, which are extrapolated from a Gaussian smearing of 0.2 eV. Each energy had a search for lower electronic states. rev-vdW-DF2's also tested for a magnet, and the other methods have spin only where it found one. Free molecules and solids were relaxed in rev-vdW-DF2 too, in cells and meshes of their own, and each method has one cutoff for them and the slab. Atoms count as bonded within 1.22 times the sum of their covalent radii plus 0.1 Å, and hollows of different stacking aren't told apart. Wavenumbers are with the slab held still, so by the reduced mass the stretch of a bond to one of its atoms is too low, by up to about half where that atom is much the lighter.", "search": "The learned potential PET-MAD relaxed 112 starts, which were made by docking it at random sites. It then tried 96 changes to the lowest. Another learned potential relaxed 144 more starts. DFT relaxed 4 of the proposed structures.", "known_errors": ["Against 9 binding energies of H, O and small molecules on Ru, Rh and Ir, derived from measurements, the mean absolute error was 0.33 eV (29% of the mean size) in rev-vdW-DF2, 0.49 (43%) in r²SCAN+rVV10, 0.33 (29%) in optB88-vdW and 0.29 (25%) in RPBE. In rev-vdW-DF2, all of them were too strong. RPBE's error is mostly that of NH₃ and two alkanes, which it binds too weakly or not at all. In rev-vdW-DF2, 7 differences between them of over 0.2 eV (0.61 on average) were 25% off, and 100% had the right sign. So rev-vdW-DF2 missed our pass mark (0.2 eV and 25%, with differences under 50% off and 85% right in sign). Trends between faces are barely tested. No measured case had a halogen, a precursor or a large ligand, or was on Mo or a compound.", "A random 75 early fragments were searched again, about three times as hard and from another seed. In rev-vdW-DF2 that found a state over 0.1 eV lower (3% of a mean formation energy) in 6 of them, by at most 0.8 eV. The larger ones among them had had about 50 to 65 starts on PET-MAD, where later ones have 112."], "adsorption_energy_eV": {"reaction": "CpH(g) → CpH*", "rev-vdW-DF2": -0.83, "r²SCAN+rVV10": -0.85, "optB88-vdW": -0.87, "RPBE": 0.01, "range": "0.88 eV, 138% of their mean size (0.04 eV without RPBE)", "signs": "too near zero to tell"}, "formation_energy_eV": {"reaction": "5 CH4(g) → CpH* + 7 H2(g)", "rev-vdW-DF2": 5.17, "r²SCAN+rVV10": 5.91, "optB88-vdW": 5.11, "RPBE": 6.51, "range": "1.40 eV, 25% of their mean size (0.80 eV without RPBE)", "signs": "agree"}, "desorption": {"about": "Whole, by detailed balance with an ideal gas, assuming that every collision sticks with no barrier, on 15 sites a nm². It may react sooner. The adsorbate's atoms vibrate harmonically on a rigid slab, with imaginary modes and those under 50 cm⁻¹ raised to that, which understates the entropy of what is loosely bound.", "°C": [200, 300, 400], "rev-vdW-DF2_zero_point_change_on_adsorbing_eV": 0.02, "free_energy_of_adsorption_at_10_Pa_eV": {"rev-vdW-DF2": [0.46, 0.72, 0.98], "r²SCAN+rVV10": [0.44, 0.71, 0.96], "optB88-vdW": [0.43, 0.69, 0.95]}, "log10_rate_constant_per_s": {"rev-vdW-DF2": [8.9, 10.3, 11.3], "r²SCAN+rVV10": [8.7, 10.2, 11.1], "optB88-vdW": [8.6, 10.0, 11.0], "range": [0.3, 0.3, 0.3]}, "unbound_at_this_structure_or_too_weakly_bound_for_a_rate_in": ["RPBE"]}, "in_rev-vdW-DF2": {"bonded": "C to 1 Al (×2)", "bonds_to_the_slab_Å": {"C5–Al(s)": [2.18], "C10–Al(s)": [2.18]}, "own_bonds_Å": {"C1–C3": 1.39, "C3–C5": 1.45, "C5–C7": 1.52, "C1–C10": 1.45, "C7–C10": 1.52}, "bader_charge_e": -0.88, "bader_charges_e": {"C1": -0.07, "C3": -0.07, "C5": -0.44, "C7": 0.04, "C10": -0.44}, "work_function_eV": {"clean": 4.3, "with_it": 4.11}, "largest_move_of_a_slab_atom_Å": 0.16, "wavenumbers_cm-1": "62 69 108 145 209 283 412 544 703 748 762 831 838 874 887 954 958 1016 1022 1077 1112 1198 1241 1277 1369 1405 1428 2829 2988 3030 3031 3094 3112", "poses_and_their_eV_above_it_on_the_structures_mesh": [["C to 1 Al (×2)", 0.0], ["C to 1 Al (×2)", 0.11]], "structure_Å": "C1 0.00 0.00 2.61; H2 -0.63 0.88 2.72; C3 1.39 0.00 2.61; H4 2.01 0.89 2.73; C5 1.88 -1.32 2.31; H6 2.88 -1.63 2.64; C7 0.70 -2.24 2.59; H8 0.69 -2.48 3.68; H9 0.70 -3.20 2.04; C10 -0.49 -1.33 2.30; H11 -1.49 -1.63 2.63; Al(s) 2.11 -1.06 0.15; Al(s) -0.72 -1.06 0.15"}, "run_times": ["a search for a fragment's poses with the learned potential PET-MAD (95 atoms): 1,265 s on 16 vCPUs (Intel Xeon).", "relaxations with a learned potential, and not DFT (95 atoms): 26 s on one shared H100.", "rev-vdW-DF2 relaxation of a slab, 5 runs (84 to 95 atoms): 22 to 253 s each on 16 vCPUs (AMD EPYC, Intel Xeon).", "rev-vdW-DF2 single point on a slab, with a search for lower electronic states, 3 runs (84 to 95 atoms): 16 to 228 s each on 16 vCPUs (AMD EPYC).", "r²SCAN+rVV10 single point on a slab, with a search for lower electronic states, 2 runs (84 to 95 atoms): 87 to 453 s each on 16 vCPUs (AMD EPYC, Intel Xeon).", "optB88-vdW single point on a slab, with a search for lower electronic states, 2 runs (84 to 95 atoms): 23 to 49 s each on 16 vCPUs (AMD EPYC).", "RPBE single point on a slab, with a search for lower electronic states, 2 runs (84 to 95 atoms): 21 to 34 s each on 16 vCPUs (AMD EPYC).", "rev-vdW-DF2 force constants of an adsorbate by finite differences in the DFT code, 2 runs (95 atoms): 412 to 793 s each on 16 vCPUs (AMD EPYC, Intel Xeon)."]}